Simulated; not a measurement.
{"formula": "HfTiN2", "space_group": "P4/mmm", "property": "dilute substitutional solute", "of": {"solute": "Al"}, "method": {"name": "r²SCAN supercell, relaxed in a fixed cell and corrected for its strain", "program": "dft", "known_error": "In pure non-magnetic metals, plain r²SCAN missed 22 measured heats of solution by 0.13 eV on average and up to 0.5, 32 changes of volume by 0.6 Å³ and up to 3.8, with transition metals' the worst, and 18 bindings with a vacancy by 0.07 eV and up to 0.2, and all three heats at saturation were 0.3 to 0.7 eV too high; no compound was checked."}, "notes": ["One atom of Al took the place of one of Ti or Hf or N in a supercell of 68 atoms that repeats every 9.3 Å, and the atoms were relaxed in the fixed cell. Each of four unlike sites was calculated.", "No site between the atoms was calculated. Each relaxation kept its starting symmetry, so a lower form with less would have been missed. Zero-point motion and the entropy of vibrations are left out.", "An element's sites are numbered in the order in which the structure lists them.", "The values leave out spin–orbit coupling."], "structure": {"cell": {"a": 3.116, "c": 4.395}, "sites": [["Hf", "1a", 0, 0, 0], ["Ti", "1d", 0.5, 0.5, 0.5], ["N", "1b", 0, 0, 0.5], ["N", "1c", 0.5, 0.5, 0]], "relaxed_in": "r²SCAN", "starting_structure": "an ordered model of a disordered alloy, made by putting other elements into a structure from the Materials Project or the Crystallography Open Database and relaxing it with the learned potential PET-OMat"}, "values": {"replaces": "Ti", "heat_of_solution_from_its_element_eV": -0.42, "chemical_potential_of_the_replaced_atom_for_that_heat_from_its_element_eV": -2.13, "heat_of_solution_at_saturation_eV": 1.09, "change_of_volume_Å3_per_solute_atom": -1.0}, "ground_state": {"method": "r²SCAN", "program": "dft", "energy_above_hull_meV_per_atom": 46, "magnetic_order": "none"}, "notes_on_the_results": {"notes": ["Its heat of solution on Ti is −0.42 eV, counted from fcc Al (space group Fm-3m), so dissolving it gives off heat. That is for the growth of the host that favours the solute most, with a chemical potential, counted from the element at 0 K, of −2.13 eV for Ti, in equilibrium with solid TiN from the Materials Project and solid Hf₁₁N₁₂ from OQMD. It would be −0.31 eV on Hf, 5.01 eV on N1 and 6.82 eV on N2, in the growth that favours each. So those differences aren't site preferences. In a growth in which the host is poorest in Ti, the Al prefers the site of Ti to that of Hf by 0.11 eV. In a growth in which the host is poorest in Hf, the Al prefers the site of Ti to that of Hf by 0.11 eV. In a growth in which the host is poorest in N, the Al prefers the site of Ti to that of Hf by 0.11 eV. At saturation the heat on Ti is 1.09 eV, with chemical potentials, counted from the elements at 0 K, of −1.51 eV for Al and −2.13 eV for Ti, in equilibrium with solid HfN from OQMD and solid AlN from the Materials Project. That heat depends on how stable solid HfN really is, for which only a predicted structure was used. The higher that is, the less dissolves. The host lies 46 meV per atom above its competing phases, which set the chemical potentials. Its own atoms' are on average that much higher, and one element's may be several times that, which would shift the heats.", "Relaxing moves the nearest atoms: 6 N by 0.10 Å inwards on average. By the cell's stress and the host's bulk modulus, each atom of Al would shrink the crystal by 1.0 Å³, or 10% of a mean atom's volume. No moment was put on the solute.", "The remaining notes are on the crystal's structure and ground state.", "Another structure of this formula, one from Alexandria in space group I4_1/amd, lies 6 meV per atom below the crystal."]}, "run_times": {"this_property": ["Choice of a supercell: 3 s on 16 vCPUs (Intel Xeon).", "r²SCAN single point (4 atoms, 3,570 k-points): 54 s on 4 vCPUs (Intel Xeon 6975P-C).", "r²SCAN single point, 10 runs: from 20 s (4 atoms, 3,570 k-points) to 4.6 min (68 atoms, 210 k-points) on 16 vCPUs (AMD EPYC), summing to 23 min.", "r²SCAN relaxation in a fixed cell, 8 runs (68 atoms, 3×3×3 k-mesh): from 44 s (4 steps) to 1.8 min (6 steps) on 16 vCPUs (AMD EPYC), summing to 9.0 min.", "Together these used 8.5 vCPU-hours.", "Its runs, timed or not, include those on the perfect crystal, but not any shared ones behind its elements' energies and its competing phases."]}}